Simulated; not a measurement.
{"formula": "Rh2FeSn", "space_group": "I4/mmm", "property": "relaxed structure and ground state", "method": {"name": "vdW-DF2", "program": "VASP 6.6.1", "in_general": "The crystal is relaxed with density functional theory in VASP, a plane-wave PAW code, using vdW-DF2, a nonlocal van der Waals functional, with spin. DFT starts from a learned potential's guess (PET-MAD or PET-OMat) where that lies near the starting structure, and from the starting structure too where the guess goes far. A few collinear magnetic orders are tried wherever a moment survives, and the relaxation keeps the starting symmetry unless such an order lowers it. All this is at 0 K, for perfectly ordered crystals, without zero-point energy, spin–orbit coupling or a Hubbard U. VASP gives the energies, forces and stresses, and our own optimiser moves the atoms and the cell, with the stress corrected for the finite cutoff.", "caveats": ["This functional's exchange is a GGA's, which makes a magnetic insulator's gap far too narrow, or closes it. In our test rev-vdW-DF2 gave NiCl₂ 1.0 eV, where HSE06 gave 4.2."]}, "notes": ["This functional's exchange is a GGA's, which makes a magnetic insulator's gap far too narrow, or closes it. In our test rev-vdW-DF2 gave NiCl₂ 1.0 eV, where HSE06 gave 4.2."], "structure": {"cell": {"a": 4.272, "c": 7.266}, "sites": [["Rh", "4d", 0, 0.5, 0.25], ["Fe", "2a", 0, 0, 0], ["Sn", "2b", 0, 0, 0.5]], "relaxed_in": "vdW-DF2", "starting_structure": "a calculated one from the Materials Project", "before_relaxation": {"space_group": "I4/mmm", "cell": {"a": 4.131, "c": 7.022}, "sites": [["Rh", "4d", 0, 0.5, 0.25], ["Fe", "2a", 0, 0, 0], ["Sn", "2b", 0, 0, 0.5]]}}, "values": {"volume_Å3_per_atom": 16.57, "density_g_per_cm3": 9.53, "formation_energy_eV_per_atom": -0.149, "band_gap_eV": 0.0, "magnetic_order": "ferromagnetic", "net_spin_moment_μB_per_formula_unit": 3.93, "largest_atomic_spin_moment_μB": 3.13}, "notes_on_the_results": {"notes": ["Relaxed Rh₂FeSn: space group I4/mmm, 4 atoms in the primitive cell, 16.57 Å³ per atom, 9.53 g/cm³", "Neighbours: Rh has 4 Fe at 2.80 Å, 4 Sn at 2.80 Å and 4 Rh at 3.02 Å [cuboctahedron]. Fe has 8 Rh at 2.80 Å and 4 Sn at 3.02 Å [cuboctahedron]. Sn has 8 Rh at 2.80 Å and 4 Fe at 3.02 Å [cuboctahedron].", "Formation energy: −0.149 eV per atom, from fcc Rh (space group Fm-3m), ferromagnetic bcc Fe (space group Im-3m) and grey Sn (space group Fd-3m).", "Magnetism: ferromagnetic, with a net moment of 3.93 μB per formula unit (μ₀M = 0.691 T). The moments within atomic spheres, whose radii are about 0.4 of each atom's shortest bond and so grow with it, are Rh 0.43, Fe 3.13 μB.", "This is the lowest state found from eight collinear starts. On the structure relaxed from parallel spins, rougher runs with fewer k-points give the states these energies in meV per Fe, by the share of Fe–Fe pairs that are opposed: parallel, 0; half at 4.28 Å, 1/4 at 4.72 Å and none at 7.25 Å, +52; all at 4.28 Å, half at 4.72 Å and all at 7.25 Å, +60; all at 4.28 Å, half at 4.72 Å and none at 7.25 Å, +68. With each relaxed and with the full k-points, the best other state of short period lies 79 meV per Fe higher. An order that turns over less often, as with two layers up and two down, or unevenly, as with one spin in four, lies closer to parallel spins, at +52 meV per Fe in the rougher runs, but isn't counted as the best other state. At least one more order whose period is longer than the shortest in its direction lies closer too, and isn't counted either. The list leaves out further states, from +99 up.", "Band gap (vdW-DF2): none, so it is a metal. The density of states at the Fermi level, averaged over about 0.1 eV, is 0.56 per eV per atom. Its spin polarisation is 47%, in favour of the minority spin."]}, "run_times": {"this_calculation": ["VASP, vdW-DF2 single point, 11 runs: from 34 s (4 atoms, 432 k-points, light settings) to 15 min (8 atoms, 392 k-points, spin-polarised) on 16 vCPUs, summing to 53 min.", "VASP, vdW-DF2 single point, 2 runs (16 atoms, 128 k-points, spin-polarised, light settings): 5.8 to 10 min each on 32 vCPUs (Intel Xeon).", "The learned potential PET-OMat, finite-difference Hessian to precondition DFT's relaxation, 5 runs: from 9 s to 11 s (both of those: 8 atoms) on 4 vCPUs, summing to 50 s.", "VASP, vdW-DF2 relaxation, 6 runs (spin-polarised, 3 steps): from 3.0 min (4 atoms, 7×7×7 k-mesh) to 31 min (8 atoms, 392 k-points) on 16 vCPUs, summing to 87 min.", "VASP, vdW-DF2 single point with band energies (4 atoms, 2,025 k-points, bands at 163 k-points, spin-polarised): 3.1 min on 16 vCPUs (Intel Xeon).", "Together these used 47 vCPU-hours."]}}